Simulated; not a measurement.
{"formula": "Rb3(SO4)F", "space_group": "I4/mcm", "property": "band gap", "method": {"name": "HSE06, without phonons or spin–orbit coupling, but for the values that name the coupling", "program": "dft"}, "notes": ["Coordinates of k are in the reciprocal axes of the conventional cell."], "values": {"band_gap_eV": 7.06, "gap_type": "indirect", "valence_top_at": "zone-boundary point k = (0.5, 0.5, 0)", "conduction_bottom_at": "Γ", "least_direct_gap_eV": 7.12, "least_direct_gap_at": "Γ", "band_gap_with_spin_orbit_eV": 7.06}, "structure": {"cell": {"a": 7.583, "c": 11.324}, "sites": [["Rb", "4a", 0, 0, 0.25], ["Rb", "8h", 0.1898, 0.6898, 0], ["S", "4b", 0, 0.5, 0.25], ["O", "16l", 0.1129, 0.6129, 0.3262], ["F", "4c", 0, 0, 0]], "relaxed_in": "r²SCAN", "starting_structure": "a guess, made by putting other elements into another crystal's structure, and relaxing or resizing it with learned potentials"}, "ground_state": {"method": "r²SCAN", "program": "dft", "energy_above_hull_meV_per_atom": 0, "band_gap_eV": 6.02, "magnetic_order": "none"}, "notes_on_the_results": {"notes": ["Spin–orbit coupling doesn't change the gap in r²SCAN on this structure, and so is taken not to change HSE06's."], "on_the_method": {"known_error": "In our tests on 19 crystals other than halides to which it gave over 6 eV, HSE06 missed the measured gap, mostly an edge of absorption, by 0.65 eV on average, and was usually too narrow."}}, "run_times": {"this_property": ["HSE06 single point with band energies (18 atoms, 16 k-points, bands at 2 k-points): 14 s on 16 vCPUs (Intel Xeon).", "r²SCAN+SOC single point with band energies (18 atoms, 3×3×3 k-mesh, with a search for the band edges over many further k-points): 6 s on 16 vCPUs (AMD EPYC).", "Together these used 5.3 vCPU-minutes.", "Of these, the runs added for a study of the band edges with spin–orbit coupling (methods run: r²SCAN+SOC) used 96 vCPU-seconds.", "A calculation may also rest on runs that weren't added for it."]}}